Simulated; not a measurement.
{"formula": "CsMnSeBr6", "space_group": "P1", "property": "Bader charges", "method": {"name": "r²SCAN+U+rVV10 (U = 1.7 eV on Mn), with Bader's analysis of the density", "program": "our DFT code", "known_error": "In our tests on over 100 crystals, our DFT code's and VASP's mean charges of an element differed by 0.01 e in the median, and by about 0.3 e at most, in perchlorates, where our DFT code's match a calculation with all the electrons."}, "notes": ["Sites are numbered by element in the order of the structure's list, and are given only where an element's atoms differ by 0.05 e or more.", "A Bader charge is not an oxidation state: in a salt it's usually smaller, and in an alloy it also counts how the atoms share the space.", "Our own script averages the atoms' charges, and gives any maximum of the density on a bond between two like atoms of a non-metal or metalloid to those atoms.", "The remaining notes are on the crystal's structure and ground state.", "In our tests on five chlorides and bromides, the gap in r²SCAN with a U was up to 1.5 eV too narrow.", "r²SCAN+U+rVV10 can choose the wrong magnetic order, or give one to a crystal that really has none."], "caution": "The crystal's structure or ground state is in some doubt; see the notes after the results.", "values": {"mean_charges_e": {"Cs": 0.86, "Mn": 1.3, "Se": 0.65, "Br": -0.47}, "charges_of_unlike_sites_e": {"Br1": -0.57, "Br2": -0.57, "Br3": -0.63, "Br4": -0.23, "Br5": -0.57, "Br6": -0.25}, "mean_basin_volumes_Å3": {"Cs": 38.5, "Mn": 14.6, "Se": 21.1, "Br": 37.3}}, "structure": {"cell": {"a": 6.711, "b": 7.085, "c": 7.274, "alpha": 96.72, "beta": 93.71, "gamma": 117.26}, "sites": [["Cs", "1a", 0, 0, 0], ["Mn", "1a", 0.7354, 0.4746, 0.2853], ["Se", "1a", 0.3687, 0.5934, 0.6056], ["Br", "1a", 0.1207, 0.5592, 1.2134], ["Br", "1a", 0.4008, 0.2172, 0.4182], ["Br", "1a", 0.5604, 0.4387, 0.9582], ["Br", "1a", 0.4482, -0.0707, -0.2132], ["Br", "1a", 0.7921, -0.1771, 0.4781], ["Br", "1a", 0.9924, 0.4004, 0.6782]], "relaxed_in": "r²SCAN+U+rVV10 (U = 1.7 eV on Mn)", "starting_structure": "a calculated one from the Alexandria database"}, "ground_state": {"method": "r²SCAN+U+rVV10", "program": "our DFT code", "energy_above_hull_meV_per_atom": 111, "magnetic_order": "antiferromagnetic"}, "notes_on_the_results": {"notes": ["The remaining notes are on the crystal's structure and ground state.", "The crystal's relaxation moved far from the starting structure."]}, "run_times": {"this_property": ["Our DFT code, r²SCAN+U+rVV10 single point with Bader charges (18 atoms, 75 k-points, spin-polarised): 99 s on 16 vCPUs (Intel Xeon)."]}}